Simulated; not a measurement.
{"material": "ScAs on Ge(110)", "family": "metallic compounds on silicon and germanium", "design": {"semiconductor": "Ge", "face": "(110)", "contact": "ScAs"}, "name": "ScAs on Ge(110)", "semiconductor": "Ge", "semiconductor_face": "(110)", "contact": "ScAs", "contact_structure": "rock salt", "contact_space_group": "Fm-3m", "spin": "none, so any magnetic order is left out", "terminating_element": null, "segregated_element": null, "method": "Periodic cells of alternating semiconductor and contact, each with two interfaces and its own orientation of the contact, which takes the strain. The learned potential PET-MAD chose each cell's endings and arrangement. Our DFT code then relaxed all but the semiconductor's middle in r²SCAN (PAW, 480 eV). A barrier joins r²SCAN's Fermi level to the bulk's HSE06 band edges through the electrostatic potential in that middle, with spin–orbit coupling in the valence edge. It and the interface energy are means of the cell's two interfaces. The interface energy is against the bulk semiconductor and the strained contact, whose strain energy is the learned potential's, at the chemical potentials given, which are in the middle of any range that is left free, and against the pure element for any added atoms. That with no reservoir has each cell at the potentials that favour it least, of those that the two crystals allow. A relaxation has settled once its forces are under 0.12 eV/Å and the next step promises under 0.03 eV, or once they are under 0.35 eV/Å and two steps have gained under 0.03 eV.", "check_against_measurements": {"summary": "This method failed its comparison with measurements on such contacts. Against published barriers of 12 compound contacts on Si and Ge, half of them sputtered nitrides and most with one reading, it was 0.30 eV off (root mean square). The difference between two contacts was 0.36 eV off, which is worse than the 0.26 eV of predicting none, and had the right sign in only 7 of 18 pairs that differ by 0.2 eV or more. Three of the nitrides, including the worst miss, had an amorphous layer at the interface, which the calculation lacks, but it fails without them too. SiGe and interface energies are unchecked. So these values are this method's, and aren't known to be a real contact's.", "properties": {}}, "known_limit": "In the comparison with measurements, six of the seven contacts on Ge whose electron barriers were calculated under 0.35 eV measure 0.49 to 0.60 eV. So a low calculated electron barrier on Ge, or a high one for holes, is probably not a real contact's.", "notes": ["arsenic's chemical potential is against its layers as r²SCAN relaxed them, which lie much further apart than in grey arsenic", "every interface is clean and at 0 K; the search lets the outer 3 to 4 Å of each crystal mix, which for a reactive metal can take up most or all of the contact, as that may be only 11 Å thick", "the search is short and can miss the lowest arrangement, and the barriers have no image lowering or band bending", "the k-mesh is shifted to leave out the zone's centre, so states at a band's very edge aren't sampled; a negative barrier means that the Fermi level lies in the band, and its size is rough", "VASP supplied the band edges' small steps from the k-mesh to the true extrema, and the spin–orbit shift"], "caution": "Some of these results are doubtful; see the notes after them.", "electron_barrier_eV": 0.32, "hole_barrier_eV": 0.34, "hse06_band_gap_eV": 0.65, "interface_energy_J_per_m2": 0.83, "interface_energy_with_no_reservoir_J_per_m2": 1.62, "values_are": "means over the cells", "cells_without_a_result": 0, "barrier_standard_error_eV": 0.14, "barrier_standard_error_is": "from these cells' scatter", "chemical_potentials_against_the_elements_eV": {"Ge": 0.0, "Sc": -1.61, "As": -1.61}, "cells": [{"contact_face": "(110)", "contact_strains_percent": [3.7, 3.7], "area_angstrom2": 45.6, "formula": "As10Ge52Sc16", "electron_barrier_eV": 0.04, "hole_barrier_eV": 0.61, "interface_energy_J_per_m2": 0.55, "k_mesh": [4, 4, 1], "largest_force_eV_per_angstrom": 0.043, "relaxation_settled": true, "thickest_mixed_layer_angstrom": 1.5, "contact_atoms": 26, "contact_atoms_over_3.6_angstrom_from_the_semiconductors": 16, "structure_from_the_learned_potential": {"lattice_angstrom": [[4.013, 5.676, 0.0], [-4.013, 5.676, 0.0], [-2.017, -2.842, 38.064]], "species": ["As", "Sc", "Sc", "As", "Sc", "Sc", "Ge", "Ge", "Sc", "Ge", "Ge", "Ge", "Ge", "Ge", "Ge", "Ge", "Ge", "Ge", "Ge", "Ge", "Ge", "Ge", "Ge", "Ge", "Ge", "Ge", "Ge", "Ge", "Ge", "Ge", "Ge", "Ge", "Ge", "Ge", "Ge", "Ge", "Ge", "Ge", "Ge", "Ge", "Ge", "Ge", "Ge", "Ge", "Ge", "Ge", "Ge", "Ge", "Ge", "Ge", "Ge", "Ge", "Ge", "Ge", "Ge", "Ge", "Ge", "Sc", "Ge", "Ge", "Sc", "Sc", "As", "Sc", "Sc", "As", "Sc", "Sc", "As", "As", "Sc", "Sc", "As", "As", "Sc", "Sc", "As", "As"], "cartesian_positions_angstrom": [[2.014, 8.14, -16.298], [2.016, 5.264, -16.285], [-1.999, 5.288, -16.233], [-2.0, 8.121, -16.216], [0.076, 8.254, -14.461], [-0.061, 2.574, -14.46], [0.155, 5.426, -14.275], [-0.143, 11.1, -14.272], [-2.001, 5.798, -12.79], [2.018, 8.354, -12.278], [-1.997, 8.434, -12.152], [-0.059, 9.902, -12.027], [0.083, 4.233, -12.032], [2.015, 7.157, -10.123], [-1.999, 7.111, -10.032], [3.994, 5.691, -10.029], [0.035, 5.693, -10.031], [2.01, 8.497, -8.052], [2.01, 2.853, -8.021], [0.016, 9.932, -8.029], [-0.009, 4.257, -8.03], [-2.007, 7.095, -6.02], [2.007, 7.095, -6.02], [-4.013, 5.676, -6.02], [0.0, 5.676, -6.02], [0.0, 9.932, -4.013], [0.0, 4.257, -4.013], [-2.007, 8.514, -4.013], [-2.007, 2.838, -4.013], [-2.007, 7.095, -2.007], [2.007, 7.095, -2.007], [-4.013, 5.676, -2.007], [0.0, 5.676, -2.007], [0.0, 9.932, 0.0], [0.0, 4.257, 0.0], [-2.007, 8.514, 0.0], [-2.007, 2.838, 0.0], [-2.007, 7.095, 2.007], [2.007, 7.095, 2.007], [-4.013, 5.676, 2.007], [0.0, 5.676, 2.007], [0.0, 9.932, 4.013], [0.0, 4.257, 4.013], [-2.007, 8.514, 4.013], [-2.007, 2.838, 4.013], [-2.007, 7.095, 6.02], [2.007, 7.095, 6.02], [-4.013, 5.676, 6.02], [0.0, 5.676, 6.02], [-1.971, 2.856, 8.018], [1.973, 2.853, 8.02], [0.0, 9.934, 8.024], [0.002, 4.331, 8.094], [2.086, 7.062, 10.014], [-2.085, 7.059, 10.014], [0.001, 11.259, 10.137], [-0.002, 5.517, 10.253], [-0.0, 8.62, 10.775], [-2.159, 8.262, 12.255], [2.154, 8.261, 12.258], [1.935, 5.41, 12.439], [-1.941, 5.411, 12.442], [-0.004, 10.961, 14.198], [-0.0, 8.123, 14.21], [0.001, 2.426, 14.265], [-0.002, 5.302, 14.279], [-2.019, 5.304, 16.138], [2.018, 5.304, 16.138], [-1.998, 8.142, 16.116], [1.995, 8.143, 16.115], [0.001, 8.134, 18.022], [0.0, 2.474, 18.022], [-0.002, 10.979, 18.024], [-0.003, 5.299, 18.023], [-2.018, 5.302, 19.904], [2.016, 5.302, 19.904], [-2.0, 8.142, 19.933], [1.994, 8.142, 19.934]]}, "structure_relaxed_in_r2scan": {"lattice_angstrom": [[4.013, 5.676, 0.0], [-4.013, 5.676, 0.0], [-2.013, -2.827, 37.968]], "species": ["As", "Sc", "Sc", "As", "Sc", "Sc", "Ge", "Ge", "Sc", "Ge", "Ge", "Ge", "Ge", "Ge", "Ge", "Ge", "Ge", "Ge", "Ge", "Ge", "Ge", "Ge", "Ge", "Ge", "Ge", "Ge", "Ge", "Ge", "Ge", "Ge", "Ge", "Ge", "Ge", "Ge", "Ge", "Ge", "Ge", "Ge", "Ge", "Ge", "Ge", "Ge", "Ge", "Ge", "Ge", "Ge", "Ge", "Ge", "Ge", "Ge", "Ge", "Ge", "Ge", "Ge", "Ge", "Ge", "Ge", "Sc", "Ge", "Ge", "Sc", "Sc", "As", "Sc", "Sc", "As", "Sc", "Sc", "As", "As", "Sc", "Sc", "As", "As", "Sc", "Sc", "As", "As"], "cartesian_positions_angstrom": [[2.014, 8.139, -16.234], [2.013, 5.281, -16.261], [-1.999, 5.282, -16.228], [-1.999, 8.122, -16.194], [0.054, 8.241, -14.455], [-0.04, 2.566, -14.455], [0.128, 5.432, -14.265], [-0.116, 11.107, -14.265], [-2.001, 5.743, -12.752], [2.013, 8.394, -12.252], [-2.001, 8.401, -12.154], [-0.102, 9.926, -12.015], [0.114, 4.25, -12.015], [2.01, 7.185, -10.11], [-2.003, 7.102, -10.026], [3.974, 5.691, -10.011], [0.046, 5.691, -10.011], [2.009, 8.503, -8.038], [2.009, 2.845, -8.014], [0.011, 9.93, -8.017], [-0.006, 4.254, -8.017], [-2.007, 7.095, -6.02], [2.007, 7.095, -6.02], [-4.013, 5.676, -6.02], [0.0, 5.676, -6.02], [0.0, 9.932, -4.013], [0.0, 4.257, -4.013], [-2.007, 8.514, -4.013], [-2.007, 2.838, -4.013], [-2.007, 7.095, -2.007], [2.007, 7.095, -2.007], [-4.013, 5.676, -2.007], [0.0, 5.676, -2.007], [0.0, 9.932, 0.0], [0.0, 4.257, 0.0], [-2.007, 8.514, 0.0], [-2.007, 2.838, 0.0], [-2.007, 7.095, 2.007], [2.007, 7.095, 2.007], [-4.013, 5.676, 2.007], [0.0, 5.676, 2.007], [0.0, 9.932, 4.013], [0.0, 4.257, 4.013], [-2.007, 8.514, 4.013], [-2.007, 2.838, 4.013], [-2.007, 7.095, 6.02], [2.007, 7.095, 6.02], [-4.013, 5.676, 6.02], [0.0, 5.676, 6.02], [-1.959, 2.858, 8.013], [1.96, 2.858, 8.012], [0.001, 9.937, 8.031], [0.0, 4.36, 8.098], [2.115, 7.091, 10.017], [-2.114, 7.092, 10.016], [0.001, 11.242, 10.158], [0.001, 5.561, 10.247], [0.0, 8.584, 10.757], [-2.13, 8.272, 12.269], [2.13, 8.271, 12.269], [1.961, 5.406, 12.46], [-1.956, 5.407, 12.458], [0.002, 10.964, 14.2], [0.0, 8.124, 14.235], [0.0, 2.448, 14.268], [0.001, 5.306, 14.241], [-2.008, 5.299, 16.131], [2.009, 5.299, 16.131], [-1.996, 8.139, 16.086], [1.997, 8.139, 16.086], [0.0, 8.144, 17.991], [0.0, 2.456, 17.99], [0.001, 10.98, 17.99], [0.001, 5.298, 17.991], [-2.008, 5.302, 19.849], [2.009, 5.301, 19.849], [-1.996, 8.142, 19.895], [1.997, 8.142, 19.894]]}}, {"contact_face": "(110)", "contact_strains_percent": [3.7, 3.7], "area_angstrom2": 68.3, "formula": "As19Ge80Sc21", "electron_barrier_eV": 0.48, "hole_barrier_eV": 0.17, "interface_energy_J_per_m2": 0.88, "k_mesh": [4, 4, 1], "largest_force_eV_per_angstrom": 0.073, "relaxation_settled": true, "thickest_mixed_layer_angstrom": 0.1, "contact_atoms": 40, "contact_atoms_over_3.6_angstrom_from_the_semiconductors": 26, "structure_from_the_learned_potential": {"lattice_angstrom": [[4.013, 5.676, 0.0], [-8.027, 5.676, 0.0], [4.005, -0.048, 39.714]], "species": ["As", "As", "Sc", "Sc", "Sc", "As", "Sc", "Sc", "Ge", "Sc", "As", "As", "Ge", "Ge", "Ge", "Ge", "Ge", "Ge", "Ge", "Ge", "Ge", "Ge", "Ge", "Ge", "Ge", "Ge", "Ge", "Ge", "Ge", "Ge", "Ge", "Ge", "Ge", "Ge", "Ge", "Ge", "Ge", "Ge", "Ge", "Ge", "Ge", "Ge", "Ge", "Ge", "Ge", "Ge", "Ge", "Ge", "Ge", "Ge", "Ge", "Ge", "Ge", "Ge", "Ge", "Ge", "Ge", "Ge", "Ge", "Ge", "Ge", "Ge", "Ge", "Ge", "Ge", "Ge", "Ge", "Ge", "Ge", "Ge", "Ge", "Ge", "Ge", "Ge", "Ge", "Ge", "Ge", "Ge", "Ge", "Ge", "Ge", "Ge", "Ge", "Ge", "Ge", "Ge", "Ge", "Ge", "Ge", "Ge", "As", "As", "Sc", "Ge", "Sc", "Sc", "As", "Sc", "Sc", "Sc", "As", "As", "Sc", "Sc", "Sc", "As", "As", "As", "Sc", "Sc", "Sc", "As", "As", "As", "Sc", "Sc", "Sc", "As", "As", "As"], "cartesian_positions_angstrom": [[-4.35, 4.572, -16.102], [-5.666, 8.25, -16.09], [-1.673, 5.555, -16.073], [-0.317, 1.597, -16.062], [-3.002, 9.247, -16.05], [1.014, 6.407, -16.007], [-3.752, 2.726, -14.308], [1.762, 4.423, -14.292], [-0.982, 3.597, -14.268], [-5.005, 6.402, -14.204], [-2.342, 7.367, -14.126], [-3.662, 11.122, -14.116], [-5.944, 8.283, -12.17], [-4.067, 4.493, -12.168], [-2.087, 2.866, -12.076], [0.068, 4.161, -12.032], [-1.984, 8.542, -12.004], [-4.025, 9.928, -12.0], [2.005, 7.096, -10.081], [0.002, 5.669, -10.083], [-2.026, 7.047, -10.054], [-7.999, 5.732, -10.045], [-5.98, 7.136, -10.017], [-4.04, 5.638, -10.017], [-2.011, 8.489, -8.049], [-2.004, 2.825, -8.046], [-4.003, 9.957, -8.047], [-0.004, 4.269, -8.045], [2.012, 2.867, -8.013], [-4.015, 4.231, -8.014], [-2.007, 7.095, -6.02], [-6.02, 7.095, -6.02], [2.007, 7.095, -6.02], [-4.013, 5.676, -6.02], [-8.027, 5.676, -6.02], [0.0, 5.676, -6.02], [-4.013, 4.257, -4.013], [-4.013, 9.932, -4.013], [0.0, 4.257, -4.013], [-2.007, 8.514, -4.013], [-6.02, 8.514, -4.013], [-2.007, 2.838, -4.013], [-2.007, 7.095, -2.007], [-6.02, 7.095, -2.007], [2.007, 7.095, -2.007], [-4.013, 5.676, -2.007], [-8.027, 5.676, -2.007], [0.0, 5.676, -2.007], [-4.013, 4.257, 0.0], [-4.013, 9.932, 0.0], [0.0, 4.257, 0.0], [-2.007, 8.514, 0.0], [-6.02, 8.514, 0.0], [-2.007, 2.838, 0.0], [-2.007, 7.095, 2.007], [-6.02, 7.095, 2.007], [2.007, 7.095, 2.007], [-4.013, 5.676, 2.007], [-8.027, 5.676, 2.007], [0.0, 5.676, 2.007], [-4.013, 4.257, 4.013], [-4.013, 9.932, 4.013], [0.0, 4.257, 4.013], [-2.007, 8.514, 4.013], [-6.02, 8.514, 4.013], [-2.007, 2.838, 4.013], [-2.007, 7.095, 6.02], [-6.02, 7.095, 6.02], [2.007, 7.095, 6.02], [-4.013, 5.676, 6.02], [-8.027, 5.676, 6.02], [0.0, 5.676, 6.02], [-0.007, 4.228, 8.011], [-2.005, 8.54, 8.012], [-4.019, 9.943, 8.044], [-4.009, 4.281, 8.046], [-6.019, 8.5, 8.046], [-2.018, 2.813, 8.046], [-0.039, 5.634, 10.013], [-1.979, 7.131, 10.013], [1.979, 7.038, 10.043], [-3.992, 5.722, 10.049], [-4.012, 11.349, 10.077], [-6.021, 7.097, 10.082], [-4.031, 4.23, 11.996], [-1.992, 2.843, 11.997], [1.938, 2.917, 12.039], [-3.938, 9.88, 12.057], [-0.073, 4.481, 12.161], [-1.944, 8.278, 12.159], [1.661, 7.332, 14.113], [-3.671, 5.409, 14.115], [-1.004, 6.371, 14.198], [-5.022, 9.188, 14.264], [0.251, 2.683, 14.292], [-2.263, 10.048, 14.295], [-7.026, 6.368, 15.998], [-3.01, 3.53, 16.042], [2.331, 5.508, 16.054], [-4.339, 7.222, 16.062], [-0.346, 4.528, 16.091], [-1.664, 8.204, 16.093], [-2.368, 10.15, 17.961], [0.36, 2.582, 17.96], [-1.002, 6.364, 17.988], [-5.018, 9.203, 17.916], [1.684, 7.322, 17.961], [-3.694, 5.407, 17.964], [2.344, 5.399, 19.85], [-3.009, 3.527, 19.852], [-4.35, 7.33, 19.853], [-0.324, 4.459, 19.854], [-1.684, 8.27, 19.854], [-7.024, 6.364, 19.854], [-1.004, 6.367, 21.717], [-2.364, 10.146, 21.743], [0.361, 2.579, 21.74], [-3.692, 5.407, 21.748], [-5.016, 9.201, 21.791], [1.684, 7.322, 21.743]]}, "structure_relaxed_in_r2scan": {"lattice_angstrom": [[4.013, 5.676, 0.0], [-8.027, 5.676, 0.0], [4.004, -0.026, 39.655]], "species": ["As", "As", "Sc", "Sc", "Sc", "As", "Sc", "Sc", "Ge", "Sc", "As", "As", "Ge", "Ge", "Ge", "Ge", "Ge", "Ge", "Ge", "Ge", "Ge", "Ge", "Ge", "Ge", "Ge", "Ge", "Ge", "Ge", "Ge", "Ge", "Ge", "Ge", "Ge", "Ge", "Ge", "Ge", "Ge", "Ge", "Ge", "Ge", "Ge", "Ge", "Ge", "Ge", "Ge", "Ge", "Ge", "Ge", "Ge", "Ge", "Ge", "Ge", "Ge", "Ge", "Ge", "Ge", "Ge", "Ge", "Ge", "Ge", "Ge", "Ge", "Ge", "Ge", "Ge", "Ge", "Ge", "Ge", "Ge", "Ge", "Ge", "Ge", "Ge", "Ge", "Ge", "Ge", "Ge", "Ge", "Ge", "Ge", "Ge", "Ge", "Ge", "Ge", "Ge", "Ge", "Ge", "Ge", "Ge", "Ge", "As", "As", "Sc", "Ge", "Sc", "Sc", "As", "Sc", "Sc", "Sc", "As", "As", "Sc", "Sc", "Sc", "As", "As", "As", "Sc", "Sc", "Sc", "As", "As", "As", "Sc", "Sc", "Sc", "As", "As", "As"], "cartesian_positions_angstrom": [[-4.337, 4.545, -16.074], [-5.676, 8.243, -16.079], [-1.675, 5.517, -16.06], [-0.316, 1.593, -16.062], [-3.003, 9.234, -16.072], [1.01, 6.394, -15.952], [-3.822, 2.709, -14.283], [1.823, 4.396, -14.288], [-1.0, 3.534, -14.194], [-5.011, 6.395, -14.232], [-2.36, 7.376, -14.11], [-3.645, 11.09, -14.107], [-5.913, 8.268, -12.157], [-4.119, 4.523, -12.158], [-2.101, 2.973, -12.008], [0.124, 4.186, -12.031], [-1.999, 8.527, -11.972], [-4.013, 9.932, -11.974], [2.009, 7.102, -10.067], [0.008, 5.681, -10.062], [-2.028, 7.043, -10.034], [-7.998, 5.738, -10.034], [-5.984, 7.144, -9.985], [-4.047, 5.642, -9.985], [-2.014, 8.493, -8.035], [-2.003, 2.832, -8.041], [-4.002, 9.958, -8.035], [0.0, 4.267, -8.041], [2.014, 2.872, -7.999], [-4.018, 4.228, -8.002], [-2.007, 7.095, -6.02], [-6.02, 7.095, -6.02], [2.007, 7.095, -6.02], [-4.013, 5.676, -6.02], [-8.027, 5.676, -6.02], [0.0, 5.676, -6.02], [-4.013, 4.257, -4.013], [-4.013, 9.932, -4.013], [0.0, 4.257, -4.013], [-2.007, 8.514, -4.013], [-6.02, 8.514, -4.013], [-2.007, 2.838, -4.013], [-2.007, 7.095, -2.007], [-6.02, 7.095, -2.007], [2.007, 7.095, -2.007], [-4.013, 5.676, -2.007], [-8.027, 5.676, -2.007], [0.0, 5.676, -2.007], [-4.013, 4.257, 0.0], [-4.013, 9.932, 0.0], [0.0, 4.257, 0.0], [-2.007, 8.514, 0.0], [-6.02, 8.514, 0.0], [-2.007, 2.838, 0.0], [-2.007, 7.095, 2.007], [-6.02, 7.095, 2.007], [2.007, 7.095, 2.007], [-4.013, 5.676, 2.007], [-8.027, 5.676, 2.007], [0.0, 5.676, 2.007], [-4.013, 4.257, 4.013], [-4.013, 9.932, 4.013], [0.0, 4.257, 4.013], [-2.007, 8.514, 4.013], [-6.02, 8.514, 4.013], [-2.007, 2.838, 4.013], [-2.007, 7.095, 6.02], [-6.02, 7.095, 6.02], [2.007, 7.095, 6.02], [-4.013, 5.676, 6.02], [-8.027, 5.676, 6.02], [0.0, 5.676, 6.02], [-0.008, 4.224, 8.002], [-2.002, 8.542, 8.003], [-4.016, 9.939, 8.042], [-4.006, 4.279, 8.036], [-6.02, 8.504, 8.042], [-2.018, 2.812, 8.037], [-0.037, 5.629, 9.989], [-1.975, 7.131, 9.988], [1.98, 7.033, 10.036], [-3.992, 5.728, 10.038], [-4.012, 11.345, 10.069], [-6.026, 7.094, 10.067], [-4.019, 4.244, 11.978], [-2.005, 2.837, 11.979], [1.891, 2.929, 12.027], [-3.91, 9.815, 12.02], [-0.109, 4.504, 12.162], [-1.901, 8.249, 12.164], [1.645, 7.353, 14.115], [-3.655, 5.393, 14.119], [-1.004, 6.373, 14.24], [-5.019, 9.214, 14.2], [0.189, 2.693, 14.296], [-2.194, 10.056, 14.293], [-7.025, 6.372, 15.963], [-3.011, 3.533, 16.082], [2.331, 5.495, 16.072], [-4.339, 7.247, 16.073], [-0.336, 4.523, 16.087], [-1.675, 8.22, 16.086], [-2.357, 10.151, 17.964], [0.347, 2.588, 17.964], [-1.004, 6.37, 17.984], [-5.018, 9.208, 17.898], [1.674, 7.322, 17.946], [-3.685, 5.417, 17.947], [2.347, 5.415, 19.835], [-3.011, 3.53, 19.835], [-4.356, 7.322, 19.835], [-0.324, 4.463, 19.834], [-1.686, 8.275, 19.835], [-7.025, 6.369, 19.834], [-1.005, 6.367, 21.684], [-2.358, 10.151, 21.704], [0.348, 2.586, 21.705], [-3.684, 5.416, 21.721], [-5.019, 9.206, 21.771], [1.676, 7.321, 21.722]]}}, {"contact_face": "(100)", "contact_strains_percent": [3.7, -2.3], "area_angstrom2": 91.1, "formula": "As36Ge112Sc38", "electron_barrier_eV": 0.43, "hole_barrier_eV": 0.22, "interface_energy_J_per_m2": 1.06, "k_mesh": [6, 2, 1], "largest_force_eV_per_angstrom": 0.089, "relaxation_settled": true, "thickest_mixed_layer_angstrom": 0.0, "contact_atoms": 74, "contact_atoms_over_3.6_angstrom_from_the_semiconductors": 50, "structure_from_the_learned_potential": {"lattice_angstrom": [[0.0, 5.676, 0.0], [-16.053, 0.0, 0.0], [2.009, -0.018, 45.281]], "species": ["As", "Sc", "As", "As", "Sc", "Sc", "Sc", "Sc", "As", "As", "As", "Sc", "As", "Sc", "Sc", "Sc", "As", "As", "Sc", "Sc", "Sc", "As", "As", "As", "Sc", "Ge", "Ge", "Ge", "Ge", "Ge", "Ge", "Ge", "Ge", "Ge", "Ge", "Ge", "Ge", "Ge", "Ge", "Ge", "Ge", "Ge", "Ge", "Ge", "Ge", "Ge", "Ge", "Ge", "Ge", "Ge", "Ge", "Ge", "Ge", "Ge", "Ge", "Ge", "Ge", "Ge", "Ge", "Ge", "Ge", "Ge", "Ge", "Ge", "Ge", "Ge", "Ge", "Ge", "Ge", "Ge", "Ge", "Ge", "Ge", "Ge", "Ge", "Ge", "Ge", "Ge", "Ge", "Ge", "Ge", "Ge", "Ge", "Ge", "Ge", "Ge", "Ge", "Ge", "Ge", "Ge", "Ge", "Ge", "Ge", "Ge", "Ge", "Ge", "Ge", "Ge", "Ge", "Ge", "Ge", "Ge", "Ge", "Ge", "Ge", "Ge", "Ge", "Ge", "Ge", "Ge", "Ge", "Ge", "Ge", "Ge", "Ge", "Ge", "Ge", "Ge", "Ge", "Ge", "Ge", "Ge", "Ge", "Ge", "Ge", "Ge", "Ge", "Ge", "Ge", "Ge", "Ge", "Ge", "Ge", "Ge", "Ge", "Ge", "Ge", "Sc", "As", "As", "As", "Sc", "Sc", "Sc", "As", "As", "Sc", "Sc", "Sc", "As", "Sc", "As", "As", "As", "Sc", "Sc", "Sc", "Sc", "As", "As", "Sc", "As", "Sc", "As", "Sc", "As", "Sc", "As", "Sc", "As", "Sc", "As", "Sc", "As", "Sc", "As", "Sc", "As", "Sc", "As", "Sc", "As", "Sc", "As", "Sc", "As"], "cartesian_positions_angstrom": [[-6.015, 2.213, -17.615], [-6.015, 5.053, -17.631], [-3.306, 5.023, -17.543], [-8.723, 5.023, -17.543], [-8.704, 2.189, -17.569], [-3.326, 2.189, -17.57], [-0.651, 4.993, -17.542], [-11.378, 4.992, -17.542], [-11.391, 2.162, -17.464], [-0.64, 2.163, -17.465], [-14.041, 5.021, -17.434], [-14.042, 2.195, -17.507], [-6.014, 5.104, -14.97], [-6.015, 2.276, -14.954], [-3.374, 5.02, -14.856], [-8.656, 5.021, -14.856], [-3.405, 2.157, -14.856], [-8.625, 2.158, -14.853], [-14.043, 4.96, -14.771], [-11.255, 2.156, -14.748], [-0.78, 2.156, -14.75], [-14.044, 2.1, -14.479], [-0.668, 5.03, -14.487], [-11.364, 5.028, -14.487], [-6.012, 5.593, -12.402], [-14.038, 3.027, -12.178], [-10.098, 2.584, -12.173], [-1.93, 2.586, -12.174], [-0.12, 4.298, -12.108], [-11.905, 4.301, -12.101], [-8.205, 4.164, -12.091], [-3.822, 4.16, -12.088], [-6.014, 2.745, -12.079], [-14.044, 1.5, -10.164], [0.003, 0.065, -10.094], [-12.034, 0.07, -10.092], [-3.963, 5.616, -10.036], [-8.067, 5.613, -10.036], [-10.021, 1.439, -10.015], [-2.007, 1.439, -10.017], [-6.015, 1.397, -9.973], [-14.043, 2.835, -8.067], [-12.055, 4.29, -8.072], [-16.032, 4.29, -8.072], [-10.047, 2.851, -8.019], [-1.986, 2.85, -8.02], [-4.001, 4.246, -8.012], [-8.03, 4.246, -8.011], [-6.016, 2.843, -8.002], [-14.047, 1.419, -6.02], [-10.033, 1.419, -6.02], [-6.02, 1.419, -6.02], [-2.007, 1.419, -6.02], [-12.04, 0.0, -6.02], [-8.027, 0.0, -6.02], [-4.013, 0.0, -6.02], [0.0, 0.0, -6.02], [-12.04, 4.257, -4.013], [-8.027, 4.257, -4.013], [-4.013, 4.257, -4.013], [0.0, 4.257, -4.013], [-10.033, 2.838, -4.013], [-6.02, 2.838, -4.013], [-2.007, 2.838, -4.013], [-14.047, 2.838, -4.013], [-10.033, 1.419, -2.007], [-6.02, 1.419, -2.007], [-2.007, 1.419, -2.007], [-14.047, 1.419, -2.007], [-8.027, 0.0, -2.007], [-4.013, 0.0, -2.007], [0.0, 0.0, -2.007], [-12.04, 0.0, -2.007], [-8.027, 4.257, 0.0], [-4.013, 4.257, 0.0], [0.0, 4.257, 0.0], [-12.04, 4.257, 0.0], [-6.02, 2.838, 0.0], [-2.007, 2.838, 0.0], [-14.047, 2.838, 0.0], [-10.033, 2.838, 0.0], [-6.02, 1.419, 2.007], [-2.007, 1.419, 2.007], [-14.047, 1.419, 2.007], [-10.033, 1.419, 2.007], [-4.013, 0.0, 2.007], [0.0, 0.0, 2.007], [-12.04, 0.0, 2.007], [-8.027, 0.0, 2.007], [-4.013, 4.257, 4.013], [0.0, 4.257, 4.013], [-12.04, 4.257, 4.013], [-8.027, 4.257, 4.013], [-2.007, 2.838, 4.013], [-14.047, 2.838, 4.013], [-10.033, 2.838, 4.013], [-6.02, 2.838, 4.013], [-2.007, 1.419, 6.02], [-14.047, 1.419, 6.02], [-10.033, 1.419, 6.02], [-6.02, 1.419, 6.02], [0.0, 0.0, 6.02], [-12.04, 0.0, 6.02], [-8.027, 0.0, 6.02], [-4.013, 0.0, 6.02], [-4.015, 4.231, 8.002], [-8.048, 4.258, 8.03], [-16.034, 4.259, 8.03], [-1.995, 2.839, 8.02], [-6.035, 2.838, 8.02], [-12.041, 4.273, 8.061], [-14.033, 2.83, 8.049], [-10.05, 2.83, 8.049], [-4.017, 5.666, 9.988], [-2.006, 1.406, 10.011], [-6.027, 1.406, 10.013], [-8.046, 5.686, 10.033], [-16.04, 5.687, 10.033], [-14.034, 1.452, 10.102], [-10.054, 1.45, 10.101], [-12.044, 5.677, 10.109], [-4.018, 4.228, 11.972], [-8.018, 4.267, 12.026], [-0.016, 4.268, 12.025], [-1.968, 2.767, 12.041], [-6.066, 2.765, 12.046], [-10.032, 2.904, 12.116], [-14.056, 2.903, 12.12], [-12.044, 4.329, 12.197], [-4.013, 5.573, 14.084], [-1.829, 1.317, 14.096], [-6.205, 1.308, 14.101], [-9.9, 1.452, 14.12], [-14.182, 1.448, 14.125], [-8.099, 5.408, 14.189], [-15.995, 5.413, 14.187], [-12.04, 0.188, 14.206], [-4.019, 2.748, 14.415], [-9.363, 2.18, 16.497], [-14.722, 2.182, 16.498], [-12.043, 4.931, 16.499], [-14.831, 4.984, 16.765], [-9.252, 4.981, 16.768], [-12.042, 2.118, 16.791], [-1.404, 4.984, 16.864], [-6.624, 4.983, 16.864], [-1.375, 2.172, 16.865], [-6.657, 2.169, 16.87], [-4.014, 5.102, 16.962], [-4.016, 2.252, 16.98], [-12.039, 5.021, 19.515], [-12.039, 2.171, 19.45], [-14.691, 4.985, 19.476], [-9.387, 4.985, 19.479], [-9.376, 2.139, 19.55], [-14.703, 2.139, 19.55], [-6.701, 5.01, 19.577], [-1.323, 5.011, 19.577], [-1.304, 2.169, 19.554], [-6.72, 2.169, 19.557], [-4.012, 2.199, 19.64], [-4.012, 5.035, 19.627], [-1.32, 2.166, 22.282], [-14.694, 2.158, 22.262], [-14.705, 4.995, 22.264], [-12.038, 4.997, 22.251], [-6.701, 2.166, 22.283], [-4.01, 2.179, 22.304], [-4.011, 5.015, 22.302], [-1.316, 5.005, 22.295], [-12.037, 2.158, 22.273], [-9.38, 2.158, 22.262], [-9.37, 4.995, 22.265], [-6.705, 5.005, 22.295], [-1.318, 5.004, 25.008], [-14.692, 4.996, 25.029], [-14.703, 2.157, 25.026], [-12.036, 2.158, 25.041], [-6.699, 5.004, 25.008], [-4.009, 5.016, 24.988], [-4.009, 2.177, 24.988], [-1.314, 2.166, 24.997], [-12.036, 4.994, 25.019], [-9.379, 4.995, 25.03], [-9.369, 2.157, 25.027], [-6.704, 2.166, 24.998]]}, "structure_relaxed_in_r2scan": {"lattice_angstrom": [[0.0, 5.676, 0.0], [-16.053, 0.0, 0.0], [2.003, -0.005, 45.294]], "species": ["As", "Sc", "As", "As", "Sc", "Sc", "Sc", "Sc", "As", "As", "As", "Sc", "As", "Sc", "Sc", "Sc", "As", "As", "Sc", "Sc", "Sc", "As", "As", "As", "Sc", "Ge", "Ge", "Ge", "Ge", "Ge", "Ge", "Ge", "Ge", "Ge", "Ge", "Ge", "Ge", "Ge", "Ge", "Ge", "Ge", "Ge", "Ge", "Ge", "Ge", "Ge", "Ge", "Ge", "Ge", "Ge", "Ge", "Ge", "Ge", "Ge", "Ge", "Ge", "Ge", "Ge", "Ge", "Ge", "Ge", "Ge", "Ge", "Ge", "Ge", "Ge", "Ge", "Ge", "Ge", "Ge", "Ge", "Ge", "Ge", "Ge", "Ge", "Ge", "Ge", "Ge", "Ge", "Ge", "Ge", "Ge", "Ge", "Ge", "Ge", "Ge", "Ge", "Ge", "Ge", "Ge", "Ge", "Ge", "Ge", "Ge", "Ge", "Ge", "Ge", "Ge", "Ge", "Ge", "Ge", "Ge", "Ge", "Ge", "Ge", "Ge", "Ge", "Ge", "Ge", "Ge", "Ge", "Ge", "Ge", "Ge", "Ge", "Ge", "Ge", "Ge", "Ge", "Ge", "Ge", "Ge", "Ge", "Ge", "Ge", "Ge", "Ge", "Ge", "Ge", "Ge", "Ge", "Ge", "Ge", "Ge", "Ge", "Ge", "Ge", "Sc", "As", "As", "As", "Sc", "Sc", "Sc", "As", "As", "Sc", "Sc", "Sc", "As", "Sc", "As", "As", "As", "Sc", "Sc", "Sc", "Sc", "As", "As", "Sc", "As", "Sc", "As", "Sc", "As", "Sc", "As", "Sc", "As", "Sc", "As", "Sc", "As", "Sc", "As", "Sc", "As", "Sc", "As", "Sc", "As", "Sc", "As", "Sc", "As"], "cartesian_positions_angstrom": [[-6.018, 2.198, -17.638], [-6.018, 5.034, -17.635], [-3.309, 5.003, -17.562], [-8.727, 5.002, -17.563], [-8.699, 2.169, -17.58], [-3.338, 2.169, -17.579], [-0.648, 4.994, -17.538], [-11.388, 4.994, -17.537], [-11.398, 2.157, -17.468], [-0.639, 2.156, -17.467], [-14.045, 5.0, -17.4], [-14.045, 2.169, -17.523], [-6.018, 5.097, -14.955], [-6.019, 2.237, -14.988], [-3.403, 5.031, -14.895], [-8.635, 5.031, -14.896], [-3.406, 2.157, -14.89], [-8.63, 2.156, -14.892], [-14.044, 4.932, -14.679], [-11.236, 2.123, -14.724], [-0.8, 2.124, -14.724], [-14.045, 2.079, -14.467], [-0.69, 5.007, -14.465], [-11.346, 5.006, -14.467], [-6.02, 5.606, -12.368], [-14.046, 3.039, -12.144], [-10.132, 2.556, -12.13], [-1.909, 2.555, -12.131], [-0.148, 4.285, -12.04], [-11.892, 4.287, -12.04], [-8.209, 4.121, -12.122], [-3.83, 4.123, -12.121], [-6.019, 2.721, -12.091], [-14.046, 1.522, -10.108], [0.012, 0.092, -10.065], [-12.052, 0.092, -10.064], [-3.975, 5.595, -10.05], [-8.065, 5.595, -10.051], [-10.023, 1.426, -9.987], [-2.017, 1.425, -9.988], [-6.02, 1.406, -9.961], [-14.046, 2.866, -8.043], [-12.056, 4.282, -8.064], [-16.036, 4.282, -8.063], [-10.04, 2.852, -8.01], [-1.998, 2.851, -8.01], [-4.01, 4.249, -8.013], [-8.028, 4.25, -8.014], [-6.019, 2.849, -7.987], [-14.047, 1.419, -6.02], [-10.033, 1.419, -6.02], [-6.02, 1.419, -6.02], [-2.007, 1.419, -6.02], [-12.04, 0.0, -6.02], [-8.027, 0.0, -6.02], [-4.013, 0.0, -6.02], [0.0, 0.0, -6.02], [-12.04, 4.257, -4.013], [-8.027, 4.257, -4.013], [-4.013, 4.257, -4.013], [0.0, 4.257, -4.013], [-10.033, 2.838, -4.013], [-6.02, 2.838, -4.013], [-2.007, 2.838, -4.013], [-14.047, 2.838, -4.013], [-10.033, 1.419, -2.007], [-6.02, 1.419, -2.007], [-2.007, 1.419, -2.007], [-14.047, 1.419, -2.007], [-8.027, 0.0, -2.007], [-4.013, 0.0, -2.007], [0.0, 0.0, -2.007], [-12.04, 0.0, -2.007], [-8.027, 4.257, 0.0], [-4.013, 4.257, 0.0], [0.0, 4.257, 0.0], [-12.04, 4.257, 0.0], [-6.02, 2.838, 0.0], [-2.007, 2.838, 0.0], [-14.047, 2.838, 0.0], [-10.033, 2.838, 0.0], [-6.02, 1.419, 2.007], [-2.007, 1.419, 2.007], [-14.047, 1.419, 2.007], [-10.033, 1.419, 2.007], [-4.013, 0.0, 2.007], [0.0, 0.0, 2.007], [-12.04, 0.0, 2.007], [-8.027, 0.0, 2.007], [-4.013, 4.257, 4.013], [0.0, 4.257, 4.013], [-12.04, 4.257, 4.013], [-8.027, 4.257, 4.013], [-2.007, 2.838, 4.013], [-14.047, 2.838, 4.013], [-10.033, 2.838, 4.013], [-6.02, 2.838, 4.013], [-2.007, 1.419, 6.02], [-14.047, 1.419, 6.02], [-10.033, 1.419, 6.02], [-6.02, 1.419, 6.02], [0.0, 0.0, 6.02], [-12.04, 0.0, 6.02], [-8.027, 0.0, 6.02], [-4.013, 0.0, 6.02], [-4.015, 4.234, 7.999], [-8.038, 4.267, 8.024], [-16.046, 4.267, 8.024], [-2.0, 2.839, 8.021], [-6.03, 2.839, 8.021], [-12.041, 4.267, 8.056], [-14.044, 2.841, 8.047], [-10.038, 2.841, 8.047], [-4.016, 5.671, 9.973], [-2.013, 1.41, 10.016], [-6.019, 1.41, 10.016], [-8.034, 5.69, 10.021], [-16.052, 5.691, 10.02], [-14.038, 1.446, 10.088], [-10.048, 1.446, 10.088], [-12.043, 5.714, 10.072], [-4.018, 4.246, 11.966], [-8.015, 4.262, 11.999], [-0.018, 4.263, 11.998], [-1.976, 2.754, 12.057], [-6.058, 2.753, 12.057], [-10.047, 2.933, 12.085], [-14.04, 2.933, 12.086], [-12.044, 4.361, 12.13], [-4.018, 5.558, 14.098], [-1.83, 1.284, 14.131], [-6.206, 1.284, 14.13], [-9.888, 1.447, 14.057], [-14.201, 1.448, 14.058], [-8.127, 5.391, 14.143], [-15.962, 5.391, 14.142], [-12.045, 0.202, 14.164], [-4.018, 2.769, 14.378], [-9.346, 2.165, 16.48], [-14.745, 2.164, 16.484], [-12.046, 4.912, 16.484], [-14.855, 4.957, 16.736], [-9.235, 4.958, 16.736], [-12.046, 2.088, 16.694], [-1.407, 4.989, 16.904], [-6.63, 4.989, 16.904], [-1.403, 2.188, 16.909], [-6.633, 2.188, 16.907], [-4.018, 5.07, 17.0], [-4.018, 2.254, 16.965], [-12.044, 5.002, 19.536], [-12.043, 2.157, 19.414], [-14.691, 4.989, 19.48], [-9.396, 4.989, 19.48], [-9.386, 2.151, 19.552], [-14.7, 2.151, 19.551], [-6.698, 5.0, 19.592], [-1.337, 5.0, 19.592], [-1.309, 2.159, 19.575], [-6.726, 2.159, 19.574], [-4.017, 2.19, 19.647], [-4.017, 5.03, 19.65], [-1.33, 2.166, 22.302], [-14.699, 2.156, 22.261], [-14.714, 4.994, 22.28], [-12.042, 4.997, 22.259], [-6.702, 2.166, 22.302], [-4.016, 2.174, 22.307], [-4.016, 5.008, 22.311], [-1.321, 5.001, 22.3], [-12.042, 2.158, 22.284], [-9.386, 2.156, 22.261], [-9.371, 4.994, 22.28], [-6.711, 5.001, 22.3], [-1.33, 5.003, 25.003], [-14.698, 4.994, 25.045], [-14.714, 2.156, 25.025], [-12.042, 2.159, 25.047], [-6.701, 5.003, 25.003], [-4.015, 5.012, 24.998], [-4.015, 2.171, 24.994], [-1.32, 2.163, 25.006], [-12.042, 4.996, 25.022], [-9.386, 4.994, 25.045], [-9.37, 2.156, 25.025], [-6.71, 2.163, 25.005]]}}], "notes_on_the_results": {"notes": ["at electron barriers under 0.28 eV the Fermi level is inside r²SCAN's own conduction band, whose electrons may hold the barrier up", "in 1 of its 3 cells the two crystals have mixed, so the interface isn't abrupt: the barrier there is that of the mixed layer found, and not of the contact's own crystal and face, and the interface energy includes the heat of that reaction, as far as this thin cell and short search let it go", "the search could add or remove atoms at the chemical potentials given, as if from a reservoir, and the interface energy includes what that gained; had the two crystals been their only source, with pure elements left over, the same cells would give 1.62 J/m², or less if those elements reacted in turn"]}, "run_times": ["structure search with the learned potential PET-MAD, 5 runs (78 to 186 atoms): 277 to 763 s each on 16 vCPUs (AMD EPYC, Intel Xeon).", "r²SCAN relaxation in our DFT code, 2 runs (78 to 120 atoms): 93 to 107 s each on 16 vCPUs (AMD EPYC).", "r²SCAN single point in our DFT code (78 atoms): 312 s on 16 vCPUs (AMD EPYC).", "r²SCAN single point in our DFT code (120 atoms): 463 s on 16 vCPUs (Intel Xeon).", "r²SCAN relaxation in our DFT code (186 atoms): 154 s on 60 vCPUs (AMD EPYC).", "r²SCAN single point in our DFT code (186 atoms): 158 s on 60 vCPUs (AMD EPYC)."]}